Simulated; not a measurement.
{"formula": "Ti3Pd4As4", "space_group": "Pm", "property": "orbital make-up of the electronic states", "method": {"name": "r²SCAN, with Löwdin's projections of the states", "program": "our DFT code", "known_error": "In our tests on 61 crystals, our DFT code and VASP agreed within 0.05 eV on a centre and 1 point on a share nine times in ten, but another choice of orbitals often changes a share by 10 to 60% of itself, and typically moves a centre by 0.1 eV, or by 0.3 for an early metal's d and 0.7 for a metal's p."}, "notes": ["Our DFT code projects the states on free atoms' orbitals, made orthogonal by Löwdin's method, and our own script averages over energy, so counts and shares are approximate.", "A shell's centre is the mean energy of the middle 80% of its filled states, over all its element's atoms, and its marks are the means around their 10% and 90% points. Its count includes its share of the bonds, so a formally empty shell has one too.", "Energies are from the Fermi level, and states are counted down to −12 eV, or −17 for Ti 3d, As 4s and As 4p. A shell may have gaps between its marks, so its centre is a mean and needn't be a level. Weight in a distant band can pull a mark far out, and the centre too.", "Densities of states are of both spins, and are converged to about 5%, except beside narrow peaks and in dips. Those at the Fermi level are averaged over about 0.1 eV, so beside a steep edge they take in its tail.", "The rest of the states lies in shells that aren't named, such as most elements' outer s, or in no orbital, as between the atoms. Most metals' empty p shells aren't projected on, so their neighbours' counts and shares take in part of that weight."], "values": {"filled_shells": {"Ti 3d": {"electrons_per_atom": 2.9, "centre_eV": -2.22, "lower_mark_eV": -6.0, "upper_mark_eV": -0.5}, "Pd 4d": {"electrons_per_atom": 9.2, "centre_eV": -3.79, "lower_mark_eV": -5.7, "upper_mark_eV": -1.7}, "As 4s": {"electrons_per_atom": 1.6, "centre_eV": -12.07, "lower_mark_eV": -12.9, "upper_mark_eV": -7.0}, "As 4p": {"electrons_per_atom": 3.8, "centre_eV": -4.18, "lower_mark_eV": -6.4, "upper_mark_eV": -1.1}}, "states_at_the_fermi_level_per_eV_per_atom": 0.19, "mean_states_per_eV_per_atom_in_ranges_from_the_fermi_level": {"−1.5 to 0 eV": 0.56, "−0.3 to 0 eV": 0.17, "0 to 0.3 eV": 0.45, "0 to 1.5 eV": 0.86}, "shares_at_the_fermi_level_percent": {"Ti 3d": 64, "Pd 4d": 17, "As 4p": 14, "As 4s": 1, "the rest": 4}, "states_at_the_fermi_level_per_eV_per_atom_of_its_element": {"Ti 3d": 0.45, "Pd 4d": 0.087, "As 4s": 0.004, "As 4p": 0.076}}, "structure": {"cell": {"a": 6.366, "b": 3.818, "c": 7.55, "beta": 91.03}, "sites": [["Ti", "1a", 0, 0, 0], ["Ti", "1a", 0.4962, 0, 0.1286], ["Ti", "1b", 0.5817, 0.5, 0.5046], ["Pd", "1a", 0.4037, 0, 0.7542], ["Pd", "1a", 0.8972, 0, 0.3835], ["Pd", "1b", 0.1876, 0.5, 0.2541], ["Pd", "1b", 0.6785, 0.5, 0.878], ["As", "1a", 0.3097, 0, 0.4376], ["As", "1a", 0.82, 0, 0.6978], ["As", "1b", 0.2651, 0.5, 0.9338], ["As", "1b", 0.7772, 0.5, 0.1936]], "relaxed_in": "r²SCAN", "starting_structure": "a calculated one from the Open Quantum Materials Database"}, "ground_state": {"method": "r²SCAN", "program": "our DFT code", "energy_above_hull_meV_per_atom": 2, "magnetic_order": "none"}, "notes_on_the_results": {"notes": ["Within 1.5 eV of the Fermi level the density of states, per eV and atom and averaged over about 0.1 eV, is highest (1.13) at +1.25 eV. Within 1.5 eV of the Fermi level it is lowest (0.16) at −0.10 eV."]}, "run_times": {"this_property": ["Our DFT code, r²SCAN single point with density of states (11 atoms, 270 k-points, 1,683-point k-mesh for the density of states): 88 s on 16 vCPUs (AMD EPYC)."]}}